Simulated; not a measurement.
{"formula": "Sr2NbMoO6", "space_group": "Fm-3m", "property": "orbital make-up of the electronic states", "method": {"name": "r²SCAN+U (U = 2.7 eV on Mo), with Löwdin's projections of the states", "program": "our DFT code", "known_error": "In our tests on eleven compounds of Cr to Ni, VASP's U, which acts on other orbitals than our DFT code's, gave the d states 1 to 9 points more of the valence edge, in one made the lowest empty state another band's, and moved the d states' centre up by up to 0.4 eV and the anion's p down by up to 0.6 in the five where those were compared, while another choice of orbitals often changes a share by 10 to 60% of itself."}, "notes": ["Our DFT code projects the states on free atoms' orbitals, made orthogonal by Löwdin's method, and our own script averages over energy, so counts and shares are approximate.", "A shell's centre is the mean energy of the middle 80% of its filled states, over all its element's atoms, and its marks are the means around their 10% and 90% points. Its count includes its share of the bonds, so a formally empty shell has one too.", "What a shell has below the lowest energy that is counted, as in the 2s bands of N, O and F, is left out, so its count can be short.", "Energies are from the valence-band top, and states are counted down to −12 eV. A shell may have gaps between its marks, so its centre is a mean and needn't be a level. Weight in a distant band can pull a mark far out, and the centre too.", "The U lowers the filled states of the shell that it acts on and raises the empty ones, so these figures depend on its size.", "The shares of the highest filled and the lowest empty state are means over any states that are degenerate with them. Those within 0.3 eV can differ, since a flatter band nearby can outweigh that state.", "The rest of the states lies in shells that aren't named, such as most elements' outer s, or in no orbital, as between the atoms. Most metals' empty p shells aren't projected on, so their neighbours' counts and shares take in part of that weight.", "The empty d shell of Sr is projected on for the shares, and not for the counts.", "The d shell of Sr is wide enough to take in part of the neighbours' states, so its weight in the filled states can be too high.", "The remaining notes are on the crystal's structure and ground state.", "The gap in r²SCAN+U may be too narrow, but a U on Mo or W can also open a gap in a crystal that is really a metal.", "r²SCAN+U can choose the wrong magnetic order, or give one to a crystal that really has none."], "values": {"filled_shells": {"Nb 4d": {"electrons_per_atom": 2.7, "centre_eV": -5.82, "lower_mark_eV": -6.9, "upper_mark_eV": -2.9}, "Mo 4d": {"electrons_per_atom": 4.1, "centre_eV": -3.6, "lower_mark_eV": -6.6, "upper_mark_eV": -0.5}, "O 2p": {"electrons_per_atom": 5.1, "centre_eV": -4.41, "lower_mark_eV": -6.5, "upper_mark_eV": -2.7}}, "shares_within_0.3_eV_of_the_valence_band_top_percent": {"Mo 4d": 55, "O 2p": 42, "Sr 4d": 1, "the rest": 2}, "shares_within_0.3_eV_of_the_conduction_band_bottom_percent": {"Nb 4d": 57, "Mo 4d": 29, "O 2p": 7, "Sr 4d": 6, "the rest": 2}, "shares_of_the_highest_filled_state_percent": {"Mo 4d": 54, "O 2p": 44, "Sr 4d": 1, "the rest": 1}, "shares_of_the_lowest_empty_state_percent": {"Nb 4d": 57, "Mo 4d": 31, "Sr 4d": 6, "O 2p": 4, "the rest": 2}}, "structure": {"cell": {"a": 8.093}, "sites": [["Sr", "8c", 0.25, 0.25, 0.25], ["Nb", "4a", 0, 0, 0], ["Mo", "4b", 0.5, 0.5, 0.5], ["O", "24e", 0.2439, 0, 0]], "relaxed_in": "r²SCAN+U (U = 2.7 eV on Mo)", "starting_structure": "a calculated one from the Alexandria database"}, "ground_state": {"method": "r²SCAN+U", "program": "our DFT code", "energy_above_hull_meV_per_atom": 21, "magnetic_order": "antiferromagnetic"}, "notes_on_the_results": {"notes": ["The remaining notes are on the crystal's structure and ground state.", "The crystal lies 21 meV per atom above another structure of this formula, one from Alexandria in space group P2_1/c."]}, "run_times": {"this_property": ["Our DFT code, r²SCAN+U single point with density of states, 2 runs (20 atoms, 75 k-points, 700-point k-mesh for the density of states, spin-polarised): 42 to 58 s each on 16 vCPUs (Intel Xeon).", "Of these, the runs added for the analysis of the shells (methods run: r²SCAN+U) used 11 vCPU-minutes.", "Of these, the runs added for the analysis of the band edges (methods run: r²SCAN+U) used 15 vCPU-minutes.", "A calculation may also rest on runs that weren't added for it."]}}